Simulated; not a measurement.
{"formula": "Nb3Ru4In", "space_group": "R-3m", "property": "magnetic ground state among collinear orders", "method": {"name": "r²SCAN", "program": "dft", "known_error": "On metals with no moment on V to Ni or in an f shell in our tests, it told rightly whether a magnet has a net moment or is an antiferromagnet in 4 of 7, gave moments to 7 of 18 that have no magnetic order, and made weak magnets' moments several times too large. Its competing phases and elements may have used any of our builds. Put on one zero, their energies agreed within 0.13 meV per atom in nine of ten, but about one magnetic run in fifty ended in another state."}, "notes": ["The moments are spins alone, and a site's is that within a sphere whose radius is about 0.4 of its atom's shortest bond.", "A label such as Nb1 counts that element's sites, in the structure's order.", "The polarisation is averaged over about 0.1 eV."], "caution": "Some of these results are doubtful; see the notes after them.", "structure": {"cell": {"a": 4.477, "c": 22.004}, "sites": [["Nb", "3a", 0, 0, 0], ["Nb", "6c", 0, 0, 0.2487], ["Ru", "6c", 0, 0, 0.1207], ["Ru", "6c", 0, 0, 0.3713], ["In", "3b", 0, 0, 0.5]], "relaxed_in": "r²SCAN", "starting_structure": "a calculated one from the Alexandria database"}, "values": {"magnetic_order": "ferromagnetic", "kind_of_order_is_decided_in_this_method": false, "net_moment_μB_per_formula_unit": 0.98, "magnetisation_T": 0.09, "site_moments_μB": {"Nb1": 0.04, "Nb2": 0.03, "Ru1": 0.18, "Ru2": 0.28}, "spin_polarisation_at_fermi_level_percent": 54, "list_of_orders": [{"order": "parallel spins", "energy_meV_per_magnetic_atom": 0}, {"order": "no moments", "energy_meV_per_magnetic_atom": 3.4}]}, "ground_state": {"method": "r²SCAN", "program": "dft", "energy_above_hull_meV_per_atom": 40}, "notes_on_the_results": {"notes": ["By their coarse meshes of k-points, the list's energies can be several meV off.", "The magnetic order is undecided, since the lowest states are too close to rank with confidence. One of them has no moments, and the values are for another. DFT often gives a metal weak moments that the real one lacks, so this one's may not be real.", "This is the lowest state found from 19 collinear starts. The list's distances and energies, per Ru, are from rougher runs with fewer k-points, on the structure relaxed from parallel spins. With the two compared states relaxed and with the full k-points, the best other state lies 3.9 meV per Ru higher."]}}